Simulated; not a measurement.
{"formula": "La16Ni8O33", "space_group": "I-4", "property": "surface energy and work function", "of": {"face": "(0 0 1)", "terminations": ["4 O, with 4 La at 0.50 Å, O at 1.91 Å and Ni4O4 at 2.18 Å beneath it as cut", "4 O, with 4 La at 0.50 Å, O at 1.91 Å and Ni4O7 at 2.22 Å beneath it as cut"]}, "method": {"name": "r²SCAN on a slab", "program": "dft", "known_error": "In our r²SCAN tests on four faces of Fe and Ni, work functions were 0.25 to 1.0 eV too low, and Fe's mean surface energy matched measurement; other magnets' are untested."}, "notes": ["The slab was started in the crystal's magnetic order, and no other was tried at the face.", "The surface stress is rough: in our test on one face of a metal, it went from 0.8 to 1.9 N/m with the mesh and the thickness.", "The moments are sizes, for each element's outermost atoms, however deep those lie. Each is within a sphere whose radius is about 0.4 of its atom's shortest bond, so a change in that bond at the face changes the value by that alone.", "The cut breaks 13.3 La–O (2.34 to 2.38 Å) bonds per nm², for the two new faces together.", "The slab's two sides differ, so its energy and stress are their means, and any pair of numbers is in the order of the terminations.", "The slab's atoms weren't shaken in DFT, so any distortion that orders the orbitals at the face may have been missed. In our tests with a U on six faces whose ions have a choice of orbitals, shaking lowered two surface energies, by 12 and 23%.", "The slab is bare and stoichiometric. A learned potential (PET-OMat) chose its cut and starting positions, from which r²SCAN relaxed it, with its middle held. A reconstruction may have been missed, and no other thickness was tried.", "The remaining notes are on the crystal's structure and ground state.", "Without a U, r²SCAN can turn an insulating oxide or halide with moments into a metal.", "r²SCAN can give a metal moments that are too large, or that the real one lacks, and can choose the wrong order."], "caution": "Some of these results are doubtful; see the notes after them.", "values": {"mean_surface_energy_J_per_m2": 1.09, "work_function_eV": [3.2, 3.2], "mean_tensile_surface_stress_averaged_over_directions_N_per_m": 2.4, "outer_atoms_move_out_from_slab_middle_A": [{"O": -0.02}, {"O": -0.02}], "moment_within_spheres_of_topmost_atoms_μB": [{"Ni": {"least": 1.21, "greatest": 1.53}}, {"Ni": {"least": 1.21, "greatest": 1.53}}], "their_moment_within_spheres_in_the_crystal_μB": [{"Ni": 1.4}, {"Ni": 1.4}]}, "structure": {"cell": {"a": 7.75, "c": 25.203}, "sites": [["La", "8g", 0.0018, 0.2559, 0.4443], ["La", "8g", 0.0073, 0.2447, 0.306], ["La", "8g", 0.0044, 0.2491, 0.8069], ["La", "8g", 0.01, 0.7551, 0.9466], ["Ni", "8g", 0.0005, 0.7471, 0.1258], ["Ni", "8g", 0.0011, 0.2509, 0.6237], ["O", "2a", 0, 0, 0], ["O", "4e", 0, 0, 0.1204], ["O", "4e", 0, 0, 0.3723], ["O", "4f", 0, 0.5, 0.1374], ["O", "4f", 0, 0.5, 0.6267], ["O", "8g", 0.0143, 0.3068, 0.0417], ["O", "8g", 0.025, 0.2476, 0.5384], ["O", "8g", 0.0237, 0.748, 0.7131], ["O", "8g", 0.0223, 0.7661, 0.2134], ["O", "8g", 0.2461, 0.2539, 0.8801], ["O", "8g", 0.2526, 0.2501, 0.1309]], "relaxed_in": "r²SCAN", "starting_structure": "a calculated one from the Materials Project", "slab": {"atoms": 57, "thickness_A": 12.6, "surface_cell": {"a": 7.75, "b": 7.75, "gamma": 90.0}}}, "ground_state": {"method": "r²SCAN", "program": "dft", "energy_above_hull_meV_per_atom": 10, "magnetic_order": "ferrimagnetic", "kind_of_order_is_decided_in_this_method": false}, "notes_on_the_results": {"notes": ["The slab has a gap of 0.11 eV, at whose middle the Fermi level is taken.", "In r²SCAN+U (U = 2.4 eV on Ni) the crystal is a metal. Here it's relaxed and cut without the U, which our slabs keep only for closed shells, or for magnets with a clear gap. The slab's d or f electrons may still have settled in other orbitals than the crystal's, which isn't checked directly.", "Another cut of this face gives 1.18 J/m², as the mean of its two sides.", "The remaining notes are on the crystal's structure and ground state.", "Its opposed Ni moments are equal, as in an antiferromagnet, and it counts as ferrimagnetic only because the cell that was calculated lacks the symmetry that relates their sites in the structure that is given.", "In its magnetic order, a distortion shifts atoms by up to 0.03 Å, which is averaged out in the structure that is given."]}, "run_times": {"this_property": ["The learned potential PET-OMat, first guess at the structure, which DFT may not use (57 atoms): 17 s on 4 vCPUs (AMD EPYC).", "The learned potential PET-OMat, screening and relaxations of candidate slabs, 5 runs: from 14 s (at most 96 atoms) to 8.4 min (at most 200 atoms, 9 faces) on 16 vCPUs, summing to 15 min.", "r²SCAN relaxation in a fixed cell, 4 runs (spin-polarised, cell with vacuum): from 10 min (57 atoms, 25 k-points, 12 steps) to 23 min (114 atoms, 15 k-points, 7 steps) on 16 vCPUs (Intel Xeon), summing to 67 min.", "r²SCAN relaxation in a fixed cell, 2 runs (114 atoms, 15 k-points, spin-polarised, cell with vacuum): 7.1 min (7 steps) and 18 min (9 steps) on 32 vCPUs.", "r²SCAN single point, 6 runs (spin-polarised): from 5.4 min (57 atoms, 336 k-points) to 17 min (114 atoms, 28 k-points, cell with vacuum) on 32 vCPUs, summing to 66 min.", "r²SCAN single point (57 atoms, 252 k-points, spin-polarised): 20 s on one H100 GPU.", "r²SCAN single point, 2 runs (57 atoms, 49 k-points, spin-polarised, cell with vacuum): 8.8 to 9.0 min each on 16 vCPUs (Intel Xeon).", "r²SCAN single point with band energies (57 atoms, 49 k-points, bands at 20 k-points, spin-polarised, cell with vacuum): 9.4 min on 16 vCPUs (Intel Xeon).", "r²SCAN single point with band energies (114 atoms, 28 k-points, bands at 17 k-points, spin-polarised, cell with vacuum): 21 min on 32 vCPUs (Intel Xeon).", "Together these used 89 vCPU-hours and 20 s of an H100.", "These runs were for 6 cuts of its faces together."]}}